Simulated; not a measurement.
{"formula": "Ba2Gd2Co4O11", "space_group": "P2/m", "property": "electric field gradients and quadrupole couplings", "method": {"name": "r²SCAN+U (U = 2.3 eV on Co)", "program": "dft", "known_error": "In our tests on 74 crystals, none a known magnet or with a U, 83 quadrupole couplings lay typically 10% from the measured ones, but small ones can be far off, and in four salts with nearly degenerate d orbitals Fe's Mössbauer splittings were mostly 1.6 to 3 times too large."}, "notes": ["The gradients are for atoms at rest. Vzz is the tensor's principal value of largest size. A coupling is the size of eQVzz/h, for the isotope's tabulated quadrupole moment Q (Stone, IAEA, INDC(NDS)-0833, 2021). A site's number counts its element's sites in the structure's order.", "Spin–orbit coupling is left out, which can move the gradients at and beside Gd. In our tests it moved some heavy elements' by next to nothing, and Bi's in Bi₂Se₃ by over half.", "The gradient at Gd is less sure than the known error says: in our tests on three metals, Gd's was 0.4 to 1.6 times the measured one.", "The gradients are those of the magnetic state, whose order, uneven filling of the orbitals or slight distortion can give a site a gradient or an asymmetry that the structure's symmetry forbids. Where it makes a site's atoms differ, the largest is given. An NQR line leaves out the hyperfine field of that order, which would split it.", "The remaining notes are on the crystal's structure and ground state.", "r²SCAN+U can choose the wrong magnetic order, or give one to a crystal that really has none.", "With a U, an order of the d orbitals can distort a crystal far more than it really does."], "caution": "Some of these results are doubtful; see the notes after them.", "values": {"sites": {"Ba": {"Vzz_1e21_V_per_m2": -6.45, "asymmetry": 0.99, "isotope": "137Ba", "quadrupole_coupling_size_MHz": 36.8, "highest_NQR_line_MHz": 21.2}, "Gd": {"Vzz_1e21_V_per_m2": 2.94, "asymmetry": 0.39, "isotope": "155Gd", "quadrupole_coupling_size_MHz": 90.4, "highest_NQR_line_MHz": 46.3}, "Co1": {"Vzz_1e21_V_per_m2": -11.2, "asymmetry": 0.13, "Vzz_axis": "at 89° to its shortest bond (to O)", "isotope": "59Co", "quadrupole_coupling_size_MHz": 114, "highest_NQR_line_MHz": 24.3}, "Co2": {"Vzz_1e21_V_per_m2": 8.78, "asymmetry": 0.14, "Vzz_axis": "towards a neighbouring O", "isotope": "59Co", "quadrupole_coupling_size_MHz": 89.1, "highest_NQR_line_MHz": 19.1}, "O1": {"Vzz_1e21_V_per_m2": 9.59, "asymmetry": 0.1, "isotope": "17O", "quadrupole_coupling_size_MHz": 5.93, "highest_NQR_line_MHz": 1.78}, "O2": {"Vzz_1e21_V_per_m2": 9.85, "asymmetry": 0.19, "isotope": "17O", "quadrupole_coupling_size_MHz": 6.1, "highest_NQR_line_MHz": 1.82}, "O3": {"Vzz_1e21_V_per_m2": 10.3, "asymmetry": 0.48, "isotope": "17O", "quadrupole_coupling_size_MHz": 6.4, "highest_NQR_line_MHz": 1.84}, "O4": {"Vzz_1e21_V_per_m2": 8.7, "asymmetry": 0.04, "isotope": "17O", "quadrupole_coupling_size_MHz": 5.38, "highest_NQR_line_MHz": 1.61}, "O5": {"Vzz_1e21_V_per_m2": 9.8, "asymmetry": 0.22, "isotope": "17O", "quadrupole_coupling_size_MHz": 6.07, "highest_NQR_line_MHz": 1.8}, "O6": {"Vzz_1e21_V_per_m2": 7.05, "asymmetry": 0.37, "isotope": "17O", "quadrupole_coupling_size_MHz": 4.37, "highest_NQR_line_MHz": 1.28}, "O7": {"Vzz_1e21_V_per_m2": 6.24, "asymmetry": 0.53, "isotope": "17O", "quadrupole_coupling_size_MHz": 3.86, "highest_NQR_line_MHz": 1.1}}}, "structure": {"cell": {"a": 7.612, "b": 3.911, "c": 7.815, "beta": 90.27}, "sites": [["Ba", "2m", 0.0002, 0, 0.7504], ["Gd", "2m", 0.4974, 0, 0.7717], ["Co", "2n", 0.2528, 0.5, 0.0012], ["Co", "2n", 0.2571, 0.5, 0.4992], ["O", "1b", 0, 0.5, 0], ["O", "1e", 0.5, 0.5, 0], ["O", "1f", 0, 0.5, 0.5], ["O", "2m", 0.2746, 0, 0.9999], ["O", "2m", 0.3062, 0, 0.5025], ["O", "2n", 0.2984, 0.5, 0.7295], ["O", "2n", 0.3048, 0.5, 0.2723]], "relaxed_in": "r²SCAN+U (U = 2.3 eV on Co)", "starting_structure": "a calculated one from the Materials Project"}, "ground_state": {"method": "r²SCAN+U", "program": "dft", "energy_above_hull_meV_per_atom": 54, "magnetic_order": "antiferromagnetic", "kind_of_order_is_decided_in_this_method": false}, "notes_on_the_results": {"notes": ["By Löwdin's projections, Co1's d orbitals hold 7.17 electrons, and dxy + dx²−y² − (dxz + dyz)/2 − dz² is −0.55, with z along the axis of Vzz; Co2's d orbitals hold 6.96 electrons, and dxy + dx²−y² − (dxz + dyz)/2 − dz² is +0.61, with z along the axis of Vzz. These counts move charge from anions to cations, so they compare only between sites with like neighbours, and to about 0.03 electron. A positive imbalance makes Vzz more positive, but uneven p orbitals, which aren't counted, often outweigh it.", "At Ba, Gd, O1, O2, O3, O4, O5, O6 and O7, a coarser mesh of k-points may change the gradient by up to a quarter, or by 0.04 × 10²¹ V/m² where it is small.", "Where the asymmetry is near 1, Vzz's sign and axis say little.", "The remaining notes are on the crystal's structure and ground state.", "The crystal's structure is within 0.1 Å of space group Pmmm.", "The crystal's relaxation began in space group Pmmm with 19 atoms in the primitive cell, and didn't keep that symmetry.", "The magnetic order is undecided, since the lowest states are too close to rank with confidence.", "The electrons with a U may settle in several states, and this is the lowest that a search found in this cell.", "The crystal comes out as a metal with its U, which suits insulators: a U favours moments, and an order of charges or orbitals that would open a gap can be missed."]}, "run_times": {"this_property": ["r²SCAN+U single point with electric field gradients, 2 runs (38 atoms, spin-polarised): 3.2 min (112 k-points) and 5.9 min (224 k-points) on 16 vCPUs (AMD EPYC).", "r²SCAN+U single point (38 atoms, 224 k-points, spin-polarised): 7.2 min on 16 vCPUs (AMD EPYC).", "Together these used 4.3 vCPU-hours."]}}